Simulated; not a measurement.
{"formula": "Li2CdZnP2", "space_group": "R3m", "property": "band gap", "method": {"name": "HSE06, without phonons or spin–orbit coupling, but for the values that name the coupling", "program": "dft", "known_error": "In our tests on 150 semiconductors to which it gave 1 to 4 eV, HSE06 missed the measured gap by 0.3 eV on average, and was up to about 1 eV too narrow in ionic ones."}, "structure": {"cell": {"a": 4.172, "c": 20.504}, "sites": [["Li", "3a", 0, 0, 0], ["Li", "3a", 0, 0, 0.4971], ["Cd", "3a", 0, 0, 0.2483], ["Zn", "3a", 0, 0, 0.7484], ["P", "3a", 0, 0, 0.3766], ["P", "3a", 0, 0, 0.8677]], "relaxed_in": "r²SCAN", "starting_structure": "a calculated one from the Materials Project"}, "values": {"band_gap_eV": 1.81, "gap_type": "direct", "valence_top_at": "Γ", "conduction_bottom_at": "Γ", "least_direct_gap_eV": 1.81, "band_gap_with_spin_orbit_eV": 1.8}, "ground_state": {"method": "r²SCAN", "program": "dft", "energy_above_hull_meV_per_atom": 17, "band_gap_eV": 1.44, "magnetic_order": "none"}, "notes_on_the_results": {"notes": ["The gap with spin–orbit coupling is HSE06's, less the 0.01 eV that the coupling takes from the gap in r²SCAN on this structure."]}, "run_times": {"this_property": ["HSE06 single point with band energies (6 atoms, 196 k-points, bands at 1 k-point): 21 s on 16 vCPUs (Intel Xeon).", "r²SCAN+SOC single point with band energies (6 atoms, 108 k-points, with a search for the band edges over many further k-points): 9 s on 16 vCPUs (Intel Xeon).", "Together these used 8.0 vCPU-minutes.", "Of these, the runs added for a study of the band edges with spin–orbit coupling (methods run: r²SCAN+SOC) used 2.4 vCPU-minutes.", "A calculation may also rest on runs that weren't added for it."]}}